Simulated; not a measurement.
{"formula": "ZnGa2Te4", "space_group": "I-42m", "property": "relaxed structure and formation energy", "method": {"name": "r²SCAN+rVV10", "program": "dft"}, "notes": ["A learned potential took the relaxation's first steps, and DFT finished it. No distortion of lower symmetry was looked for, except any that an order of spins or orbitals brings, so the crystal may be unstable against one.", "The values with spin–orbit coupling rest on a further run, with no atom moved. All the others leave it out.", "The hull is built from a list of measured and predicted phases of these elements, in the same method. Most of those were relaxed by a learned potential and then loosely by DFT, which in a few left the potential's cell as it was.", "The formation energy is relative to hcp Zn, α-Ga and trigonal Te.", "Without spin–orbit coupling, a narrow gap in r²SCAN+rVV10 of a compound of Sb, Te, Hg or Tl can be too wide as well as too narrow.", "With spin–orbit coupling a gap in r²SCAN+rVV10 is usually too narrow, so it needn't be nearer the real one than the gap without."], "values": {"formation_energy_eV_per_atom": -0.439, "energy_above_hull_meV_per_atom": 7, "cohesive_energy_eV_per_atom": 2.98, "band_gap_eV": 0.88, "gap_is_direct": false, "least_direct_gap_eV": 0.95, "density_g_per_cm3": 5.67, "volume_Å3_per_atom": 29.94, "magnetic_order": "none", "formation_energy_with_spin_orbit_eV_per_atom": -0.432, "band_gap_with_spin_orbit_eV": 0.62, "least_direct_gap_with_spin_orbit_eV": 0.69, "dimensions_of_bonding": 3, "is_polar": false, "nearest_neighbours_Å": {"Ga–Te": 2.64, "Zn–Te": 2.64}, "neighbours": {"Zn": "4 Te at 2.64 Å [ZnTe₄ tetrahedron, angles 106 to 116°]", "Ga": "4 Te at 2.64 Å [GaTe₄ tetrahedron, angles 105 to 112°]", "Te": "2 Ga at 2.64 Å and 1 Zn at 2.64 Å"}, "lowest_mixture_of_other_formulas": [{"formula": "ZnGa6Te10", "space_group": "C2", "share_of_atoms": 0.809, "formation_energy_eV_per_atom": -0.405, "structure_is_by_analogy": true}, {"formula": "ZnTe", "space_group": "F-43m", "share_of_atoms": 0.191, "formation_energy_eV_per_atom": -0.534, "structure_is_from": "the Materials Project"}], "energy_above_that_mixture_meV_per_atom": -10}, "measured": ["Measured on ZnGa2Te4 (phase not stated): band gap 1.35 eV (298 K, structure uncertain).", "Measured on ZnGa2Te4 (defect chalcopyrite, I-4): band gap 1.35 eV (298 K).", "Measured on ZnGa2Te4 (phase not stated): band gap 1.35 eV (298 K, defect chalcopyrite structure uncertain).", "Measured on ZnGa2Te4 (defect chalcopyrite, I-4): band gap 1.35 eV (298 K, structure uncertain).", "Measured on ZnGa2Te4 (defect chalcopyrite, I-4): band gap 1.35 eV (298 K, structure assignment uncertain).", "Measured on ZnGa2Te4 (phase not stated): density 5.67 g/cm³ (structure assignment uncertain).", "Measured on ZnGa2Te4 (defect chalcopyrite, I-4): density 5.67 g/cm³ (structure uncertain).", "Measured on ZnGa2Te4 (phase not stated): density 5.67 g/cm³ (defect chalcopyrite structure uncertain)."], "structure": {"cell": {"a": 5.905, "c": 12.02}, "sites": [["Zn", "2a", 0, 0, 0], ["Ga", "4d", 0, 0.5, 0.25], ["Te", "8i", 0.232, 0.232, 0.3836]], "relaxed_in": "r²SCAN+rVV10", "before_relaxation": {"source": "a calculated one from the Alexandria database", "space_group": "I-42m", "cell": {"a": 5.996, "c": 12.214}, "sites": [["Zn", "2a", 0, 0, 0], ["Ga", "4d", 0, 0.5, 0.25], ["Te", "8i", 0.2317, 0.2317, 0.3838]]}}, "notes_on_the_results": {"notes": ["Through its 4 Te, Zn shares corners with 8 Ga. Through its 4 Te, Ga shares corners with 4 Zn and 4 Ga (Ga–Te–Ga 105°).", "The crystal lies 7 meV per atom above another structure of this formula, one from the Materials Project in space group I-4. That structure has a formation energy of −0.447 eV per atom and 30.1 Å³ per atom, and is listed with 7 atoms in its primitive cell. On its own mesh of k-points, that structure's gap is 1.4 eV in r²SCAN+rVV10. The Materials Project or the COD lists a sample in that space group.", "No moments survive from a start with parallel spins.", "The band gap is indirect, from Γ to the zone-boundary point k = (0, 0, 1). The least direct gap lies at Γ. Here k is in the reciprocal axes of the conventional cell."], "on_the_method": {"known_error": "On compounds with a large volume per atom in our tests, it missed measured formation enthalpies by 0.06 eV per atom and volumes by 1.7% on average. Its competing phases and elements may have used any of our builds. Put on one zero, their energies agreed within 0.13 meV per atom in nine of ten, but about one magnetic run in fifty ended in another state."}}, "run_times": {"relaxation_and_ground_state": ["The learned potential PET-MAD, first guess at the structure, which DFT may not use (7 atoms): 12 s on 4 vCPUs (AMD EPYC).", "r²SCAN+rVV10 single point, 4 runs (7 atoms): from 8 s (75 k-points) to 14 s (200 k-points) on 4 vCPUs (AMD EPYC), summing to 48 s.", "r²SCAN+rVV10 relaxation (7 atoms, 5×5×5 k-mesh, 6 steps): 9 s on 4 vCPUs (AMD EPYC).", "r²SCAN+rVV10 single point with band energies, 2 runs (7 atoms, 147 k-points): 10 s (bands at 6 k-points) and 13 s (bands at 70 k-points) on 4 vCPUs (AMD EPYC).", "r²SCAN+rVV10+SOC single point with band energies, 2 runs (7 atoms, 75 k-points): 9 s (bands at 8 k-points) and 14 s (with a search for the band edges over many further k-points) on 16 vCPUs (AMD EPYC).", "Together these used 12 vCPU-minutes."]}}